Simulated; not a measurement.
{"formula": "Ag4HgGe2S7", "space_group": "Cc", "property": "surface energy and band edges", "of": {"face": "(3 1 -2)", "terminations": ["Ag2S2 (out of Ag2HgS2), with Ag4HgGe2S6 (out of Ag4HgGe2S7) at 2.16 Å and Ag at 2.98 Å beneath it as cut", "S (out of Ag4HgGe2S7), with S at 1.84 Å, Hg (out of Ag2HgS2) at 2.00 Å and AgGe2S4 at 2.25 Å beneath it as cut"]}, "method": {"name": "r²SCAN on a slab", "program": "dft"}, "notes": ["The cut isn't flat, but goes round some atoms.", "The cut breaks 8.2 Ag–S (2.48 to 2.72 Å), 2.2 Hg–S (2.50 to 2.72 Å) and 0.5 Ge–S (2.30 Å) bonds per nm², for the two new faces together.", "The slab's two sides differ, so its energy and stress are their means, and any pair of numbers is in the order of the terminations.", "The slab is bare and stoichiometric. A learned potential (PET-OMat) chose its cut and starting positions, from which r²SCAN relaxed it, with its middle held.", "The values leave out spin–orbit coupling.", "The remaining notes are on the crystal's structure and ground state.", "r²SCAN puts Cu's and Ag's filled d levels too high, so such a compound's gap is typically 0.6 to 1.1 eV too narrow, and can close."], "caution": "Some of these results are doubtful; see the notes after them.", "values": {"mean_surface_energy_J_per_m2": null, "ionisation_energy_eV": null, "electron_affinity_eV": null}, "structure": {"cell": {"a": 17.621, "b": 6.818, "c": 10.585, "beta": 92.79}, "sites": [["Ag", "4a", 0, 0.1067, 0], ["Ag", "4a", 0.0644, 0.2815, 0.3645], ["Ag", "4a", 0.2144, 0.3136, 0.0716], ["Ag", "4a", 0.2775, 0.1711, 0.4555], ["Hg", "4a", 0.4293, 0.1648, 0.186], ["Ge", "4a", 0.1385, 0.179, 0.7119], ["Ge", "4a", 0.3487, 0.3291, 0.7844], ["S", "4a", 0.0495, 0.3299, 0.8215], ["S", "4a", 0.1074, 0.1254, 0.1683], ["S", "4a", 0.1638, 0.3384, 0.5404], ["S", "4a", 0.2439, 0.1703, 0.8556], ["S", "4a", 0.3147, 0.3594, 0.2522], ["S", "4a", 0.3902, 0.1855, 0.6122], ["S", "4a", 0.4342, 0.2882, 0.9418]], "relaxed_in": "r²SCAN", "starting_structure": "a calculated one from the Materials Project", "slab": {"atoms": 84, "thickness_A": 10.4, "surface_cell": {"a": 13.5, "b": 13.86, "gamma": 78.2}}}, "ground_state": {"method": "r²SCAN", "program": "dft", "energy_above_hull_meV_per_atom": 3, "magnetic_order": "none"}, "notes_on_the_results": {"notes": ["More than 3.5 Å below the face, neighbouring atoms move 0.6 Å against each other as the slab relaxes, so it may no longer be a piece of this crystal. So its figures are unreliable, and none is given as a value."], "on_the_method": {"known_error": "None applies, since it gives no value."}}, "run_times": {"this_property": ["The learned potential PET-OMat, first guess at the structure, which DFT may not use (28 atoms): 10 s on 4 vCPUs (AMD EPYC).", "The learned potential PET-OMat, screening and relaxations of candidate slabs, 7 runs: from 80 s (at most 128 atoms, 1 face) to 13 min (at most 128 atoms, 16 faces) on 16 vCPUs, summing to 32 min.", "r²SCAN single point, 45 runs: from 29 s (28 atoms, 54 k-points) to 16 min (168 atoms, 24 k-points, cell with vacuum) on 16 vCPUs (AMD EPYC), summing to 3.3 h.", "r²SCAN relaxation in a fixed cell, 4 runs (cell with vacuum): from 2.7 min (84 atoms, 4 k-points, 8 steps) to 13 min (140 atoms, 9 k-points, 11 steps) on 16 vCPUs (AMD EPYC), summing to 24 min.", "r²SCAN single point with band energies, 2 runs: 19 s (28 atoms, 30 k-points, bands at 1 k-point) and 15 min (140 atoms, 20 k-points, bands at 14 k-points, cell with vacuum) on 16 vCPUs (AMD EPYC).", "HSE06 single point with band energies (28 atoms, 30 k-points, bands at 3 k-points): 1.7 min on 32 vCPUs (AMD EPYC).", "HSE06 single point (84 atoms, 4 k-points, cell with vacuum): 3.6 h on 32 vCPUs (Intel Xeon).", "Together these used 186 vCPU-hours.", "These runs were for 12 cuts of its faces together."]}}